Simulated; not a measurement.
{"formula": "B", "space_group": "Pnnm", "property": "band gap under pressure", "method": {"name": "r²SCAN, from cells of slightly less and more volume with the shape and atoms relaxed, at 0 K", "program": "dft", "known_error": "In our tests of r²SCAN on nine mostly stiff crystals without moments, the gap's dE/d ln V was on average 1.0 eV from the measured one and its dE/dP 7 meV per GPa, though a soft crystal's error per GPa can be many times that."}, "notes": ["The remaining notes are on the crystal's structure and ground state.", "A real form can lie above another if it is made at high pressure or temperature. DFT can also misrank two forms, as r²SCAN puts rutile above anatase, and hcp Co above bcc.", "The gap in r²SCAN is typically 20 to 30% too narrow, by our tests."], "caution": "Some of these results are doubtful; see the notes after them.", "values": {"gap_slope_with_pressure_meV_per_GPa": -3.7, "gap_slope_with_log_volume_eV": 0.83, "least_direct_gap_slope_with_log_volume_eV": 1.19, "hydrostatic_bulk_modulus_GPa": 225}, "measured": ["The measured bulk modulus is 227 GPa, at 293 K, by x-ray diffraction under pressure, on single crystals (Zarechnaya et al., Physical Review B, 2010).", "Crystals usually soften as they warm, so a modulus that is measured at room temperature tends to lie below the true one at 0 K.", "Measured: bulk modulus 227 GPa (γ (orthorhombic)).", "Measured: bulk modulus 227 GPa (gamma-B, orthorhombic, single crystal, single-crystal XRD under pressure)."], "structure": {"cell": {"a": 5.031, "b": 5.6, "c": 6.935}, "sites": [["B", "4g", 0.1479, 0.2292, 0], ["B", "4g", 0.3302, 0.9807, 0], ["B", "4g", 0.3357, 0.4924, 0], ["B", "8h", 0.1531, 0.4072, 0.2081], ["B", "8h", 0.1606, 0.7192, 0.1253]], "relaxed_in": "r²SCAN", "starting_structure": "a calculated one from the Materials Project"}, "ground_state": {"method": "r²SCAN", "program": "dft", "energy_above_hull_meV_per_atom": 29, "band_gap_eV": 1.61, "magnetic_order": "none"}, "notes_on_the_results": {"notes": ["With 2% less and more volume (steps of 0.02 in ln V), and the shape and atoms relaxed, the pressure changes by +4.67 and −4.34 GPa, which is a bulk modulus of 225 GPa. Each 1% of volume changes a by 0.29%, b by 0.30% and c by 0.41%.", "The r²SCAN gap changes by −16 meV when squeezed and by +17 meV when stretched, so dE/d ln V is 0.83 eV and dE/dP is −3.7 meV per GPa.", "The least direct gap changes by −23 meV when squeezed and by +24 meV when stretched, so its dE/d ln V is 1.19 eV and its dE/dP is −5.3 meV per GPa.", "A slope of under 1 eV in the volume is within the method's error, so even its sign is unsure.", "The remaining notes are on the crystal's structure and ground state.", "Another structure of this formula, a measured one (COD 9017847) in space group R-3m, lies 29 meV per atom below the crystal."]}, "run_times": {"this_property": ["r²SCAN relaxation in a fixed cell, 6 runs (28 atoms, 200 k-points): from 7 s (3 steps) to 14 s (5 steps) on 16 vCPUs (AMD EPYC), summing to 59 s.", "r²SCAN single point with band energies, 3 runs (28 atoms, 48 k-points): from 2 s (bands at 47 k-points) to 4 s (bands at 46 k-points) on 16 vCPUs, summing to 8 s.", "Together these used 18 vCPU-minutes."]}}